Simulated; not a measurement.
{"formula": "K4CrNp3S8", "space_group": "R-3m", "property": "magnetic ordering temperature, exchange couplings and magnons", "method": {"name": "r²SCAN+rVV10 fit to collinear orders' energies, with a classical Monte Carlo", "program": "The DFT code and UppASD 6.0.2", "known_error": "On insulators in our tests, it came within a quarter of the measured ordering temperature for 8 of 17, and was mostly too high."}, "notes": ["These values belong to the calculated collinear order, which may well not be the real one, and another order would have others.", "The couplings are from the energies of collinear orders, with the relaxed crystal held. 19 runs were made, in cells of up to 32 atoms. The k-meshes have 50 to 100 points.", "The Curie–Weiss temperature is much rougher than an ordering temperature, and can have the wrong sign where couplings compete.", "For Cr, Mn, Fe and Ni, r²SCAN's couplings are about 1.2 to 2.2 times too strong (judging by Alaei et al., arXiv:2504.15764). Classical spins order too low, which partly hides that in the temperature.", "The remaining notes are on the crystal's structure and ground state.", "A partly filled 5f shell has several states in r²SCAN, and a calculation can end in one that is up to 0.1 eV per atom above the lowest, with another gap and another ranking of the magnetic orders.", "The ground state's moments on neptunium are the spins alone, without the orbital moments that spin–orbit coupling brings. The real moments on neptunium, and their order, may be quite different, or they may vanish.", "r²SCAN puts the filled 5f levels of neptunium too high and the empty ones too low, so the real gap may be much wider than r²SCAN's.", "r²SCAN+rVV10 can choose the wrong magnetic order, or give one to a crystal that really has none."], "caution": "Some of these results are doubtful; see the notes after them.", "structure": {"cell": {"a": 8.014, "c": 21.855}, "sites": [["K", "3a", 0, 0, 0], ["K", "9e", 0.5, 0, 0], ["Cr", "3b", 0, 0, 0.5], ["Np", "9d", 0.5, 0, 0.5], ["S", "6c", 0, 0, 0.2376], ["S", "18h", 0.1567, 0.8433, 0.5665]], "relaxed_in": "r²SCAN+rVV10", "starting_structure": "a calculated one from the Alexandria database"}, "values": {"curie_temperature_K": null}, "ground_state": {"method": "r²SCAN+rVV10", "program": "dft", "energy_above_hull_meV_per_atom": 50, "magnetic_order": "ferromagnetic", "kind_of_order_is_decided_in_this_method": false}, "notes_on_the_results": {"notes": ["The fit is too poor for any of the figures below to be given as a value. Such a misfit comes from couplings of more than two spins, from orbitals that are filled differently in different orders, or from longer couplings than could be fitted.", "They are fitted to E = −Σ J e·e over pairs of unit vectors, so a positive J favours parallel spins. There are 7 couplings, out to 8.0 Å, which take in those of longer bonds. Of the couplings, 5 are too small to tell from none, and taken as none. The fit has no separate term for 2 bonds within that reach, the shortest at 8.01 Å, so their couplings are either missing or taken in by others. The fit misses the energies by 5.0 meV per spin, where those energies span 52 meV per spin. The spins are Cr 3.3 and Np 3.9 μB, by the orders' net moments. In this method it is a metal, whose couplings can reach much further than these cells show, so the fit is rougher than an insulator's. Spin–orbit coupling is left out, and the functional describes the f moments of Np badly, so what follows may be far from the truth.", "The chief couplings in meV, each with the first atom's number of such neighbours: Cr–Np +15.7 (6 at 4.01 Å); Np–Np +5.0 (4 at 4.01 Å).", "All of one atom's couplings add up to: Cr +94.1, Np +51.6 meV.", "In the model this order is stable against every small turn, so no spiral, canting or other order lies lower.", "In a classical Monte Carlo (UppASD) it orders at 113 K, against 253 K in mean field. In one direction its order has next to no stiffness, since its layers or chains are hardly coupled or since couplings cancel, and a lone layer or chain of such spins never quite orders. So the Monte Carlo's figure is only an estimate: the temperature at which the order spreads across the finite sample that was simulated, or across one of its layers. Whether and where the real crystal orders would depend on its anisotropy and on quantum fluctuations, which are left out. The Curie–Weiss temperature is +229 K.", "Magnons, by UppASD's linear spin-wave theory without anisotropy: their band is 73 meV wide, and some spins twist almost freely, at least in one direction, so no stiffness is given for the long waves. The higher magnons would be broadened by the electrons' spin flips.", "With the same couplings, quantum spins that all had one S would have mean-field and Curie–Weiss temperatures (S + 1)/S times as large as these classical ones. But the model's moments differ in size, and if the real spins do too, no such factor holds.", "The remaining notes are on the crystal's structure and ground state.", "The magnetic order is undecided, since the lowest states are too close to rank with confidence.", "The Cr ions lie on a symmetry axis and, by a rough count from the net moment, may have their d level partly filled, and no run started from a Jahn–Teller distortion that alternates from ion to ion. So r²SCAN+rVV10 could have missed a gap that needs such a distortion, or an order of the orbitals or charges."]}, "run_times": {"this_property": ["r²SCAN+rVV10 single point, 18 runs (spin-polarised): from 65 s (16 atoms, 100 k-points) to 48 min (32 atoms, 64 k-points) on 16 vCPUs (Intel Xeon), summing to 4.6 h.", "r²SCAN+rVV10 single point (32 atoms, 60 k-points, spin-polarised): 27 min on 32 vCPUs (Intel Xeon).", "r²SCAN+rVV10 single point, with its SCF unconverged (32 atoms, 60 k-points, spin-polarised): 41 min on 16 vCPUs (Intel Xeon).", "UppASD, classical Heisenberg Monte Carlo temperature scan with the model's ground state and spin waves (4 spins and 12 couplings per cell, supercells of some thousands of spins): 24 s on 16 vCPUs (Intel Xeon).", "Together these used 99 vCPU-hours."]}}